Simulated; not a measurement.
{"formula": "Sr3Sn2Ge2", "space_group": "Immm", "property": "orbital make-up of the electronic states", "method": {"name": "r²SCAN, with Löwdin's projections of the states", "program": "our DFT code", "known_error": "In our tests on 61 crystals, our DFT code and VASP agreed within 0.05 eV on a centre and 1 point on a share nine times in ten, but another choice of orbitals often changes a share by 10 to 60% of itself, and typically moves a centre by 0.1 eV, or by 0.3 for an early metal's d and 0.7 for a metal's p."}, "notes": ["Our DFT code projects the states on free atoms' orbitals, made orthogonal by Löwdin's method, and our own script averages over energy, so counts and shares are approximate.", "A shell's centre is the mean energy of the middle 80% of its filled states, over all its element's atoms, and its marks are the means around their 10% and 90% points. Its count includes its share of the bonds, so a formally empty shell has one too.", "Energies are from the Fermi level, and states are counted down to −17 eV. A shell may have gaps between its marks, so its centre is a mean and needn't be a level. Weight in a distant band can pull a mark far out, and the centre too.", "Densities of states are of both spins, and are converged to about 5%, except beside narrow peaks and in dips. Those at the Fermi level are averaged over about 0.1 eV, so beside a steep edge they take in its tail.", "The rest of the states lies in shells that aren't named, such as most elements' outer s, or in no orbital, as between the atoms. Most metals' empty p shells aren't projected on, so their neighbours' counts and shares take in part of that weight.", "The empty d shell of Sr is projected on for the shares, and not for the counts.", "The d shell of Sr is wide enough to take in part of the neighbours' states, so its weight at the Fermi level can be too high.", "These states are calculated without spin–orbit coupling, which would split Sn 5p."], "values": {"filled_shells": {"Sn 5s": {"electrons_per_atom": 1.6, "centre_eV": -7.48, "lower_mark_eV": -10.0, "upper_mark_eV": -4.1}, "Sn 5p": {"electrons_per_atom": 3.4, "centre_eV": -2.32, "lower_mark_eV": -5.5, "upper_mark_eV": -0.7}, "Ge 4s": {"electrons_per_atom": 1.5, "centre_eV": -8.75, "lower_mark_eV": -10.7, "upper_mark_eV": -3.5}, "Ge 4p": {"electrons_per_atom": 3.2, "centre_eV": -2.97, "lower_mark_eV": -7.3, "upper_mark_eV": -0.8}}, "states_at_the_fermi_level_per_eV_per_atom": 0.42, "mean_states_per_eV_per_atom_in_ranges_from_the_fermi_level": {"−1.5 to 0 eV": 0.37, "−0.3 to 0 eV": 0.45, "0 to 0.3 eV": 0.44, "0 to 1.5 eV": 0.53}, "shares_at_the_fermi_level_percent": {"Sr 4d": 38, "Ge 4p": 26, "Sn 5p": 21, "Ge 4s": 6, "Sn 5s": 3, "the rest": 6}, "states_at_the_fermi_level_per_eV_per_atom_of_its_element": {"Sr 4d": 0.37, "Sn 5s": 0.038, "Sn 5p": 0.31, "Ge 4s": 0.096, "Ge 4p": 0.39}}, "structure": {"cell": {"a": 4.447, "b": 4.91, "c": 19.744}, "sites": [["Sr", "2a", 0, 0, 0], ["Sr", "4j", 0.5, 0, 0.179], ["Sn", "4j", 0.5, 0, 0.3539], ["Ge", "4i", 0, 0, 0.4351]], "relaxed_in": "r²SCAN", "starting_structure": "a calculated one from the Alexandria database"}, "ground_state": {"method": "r²SCAN", "program": "our DFT code", "energy_above_hull_meV_per_atom": 73, "magnetic_order": "none"}, "notes_on_the_results": {"notes": ["Within 1.5 eV of the Fermi level the density of states, per eV and atom and averaged over about 0.1 eV, is highest (0.86) at +0.55 eV. It stays above half of that from +0.18 to +0.83 eV. Within 1.5 eV of the Fermi level it is lowest (0.29) at −0.80 eV."]}, "run_times": {"this_property": ["Our DFT code, r²SCAN single point with density of states, 2 runs (7 atoms, 8×8×8 k-mesh, 15×15×15 k-mesh for the density of states): 37 to 40 s each on 16 vCPUs (AMD EPYC).", "Of these, the runs added for the analysis of the shells (methods run: r²SCAN) used 11 vCPU-minutes.", "Of these, the runs added for the analysis of the Fermi level (methods run: r²SCAN) used 9.9 vCPU-minutes.", "A calculation may also rest on runs that weren't added for it."]}}